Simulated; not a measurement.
{"material": "amorphous Ni₇₅P₂₅", "nominal_atomic_percent": {"Ni": 75, "P": 25}, "how_its_cells_were_made": "The learned potential PET-MAD-S 1.6 cooled 6 melts of about 100 atoms (starting temperature 1500 to 1800 K) at 17 to 20 K/ps, with its pressure corrected to DFT's, to 45% of their starting temperature, and then to 300 K in a few ps. VASP, in r²SCAN at one k-point, with collinear spin from a ferromagnetic start, then relaxed each glass's atoms and volume at 0 K. So fast a quench leaves more disorder than a real glass has, and the composition may really crystallise or unmix.", "cell": "Number 6 of 6. One cell's values scatter about the glass's.", "atoms_in_the_cell": {"Ni": 77, "P": 26}, "structure": {"method": "A learned potential's quench, relaxed in r²SCAN by VASP.", "cubic_cell_side_angstrom": 10.37, "positions_angstrom": {"Ni": [[0.24, 1.4, 9.92], [10.19, 7.68, 9.91], [7.77, 3.57, 2.36], [6.17, 10.22, 6.73], [2.19, 5.68, 9.96], [6.88, 1.01, 9.22], [4.06, 2.81, 1.24], [7.69, 2.22, 4.46], [4.53, 5.17, 10.24], [5.11, 10.06, 1.84], [10.35, 10.03, 5.45], [6.41, 2.0, 1.09], [6.27, 6.95, 3.03], [7.7, 0.59, 2.56], [5.63, 4.56, 6.98], [10.25, 0.5, 7.71], [8.04, 1.54, 6.91], [2.46, 9.67, 4.73], [4.53, 0.52, 8.38], [4.52, 8.54, 3.79], [2.28, 7.43, 3.34], [5.5, 4.77, 2.08], [8.66, 5.51, 10.2], [3.82, 0.91, 5.96], [5.9, 9.05, 9.84], [9.03, 7.87, 5.73], [8.45, 5.96, 2.18], [7.91, 10.13, 4.93], [8.55, 8.31, 3.35], [5.39, 2.7, 5.44], [9.82, 1.91, 1.91], [2.81, 1.61, 9.72], [2.67, 7.81, 6.4], [0.54, 5.9, 1.32], [3.48, 9.58, 10.36], [3.72, 2.87, 7.46], [2.31, 5.43, 4.63], [2.8, 5.11, 1.94], [1.43, 3.35, 0.69], [8.67, 9.56, 9.22], [2.22, 2.94, 5.3], [4.55, 8.54, 7.88], [2.26, 7.94, 8.98], [2.01, 4.7, 7.41], [0.51, 6.28, 6.25], [10.35, 6.5, 3.78], [7.68, 8.92, 1.14], [5.73, 0.55, 4.21], [10.11, 2.25, 5.62], [7.62, 5.88, 6.33], [4.5, 6.36, 5.35], [0.69, 4.06, 3.08], [1.34, 2.42, 7.85], [8.92, 4.45, 4.46], [2.31, 10.17, 7.81], [6.49, 8.06, 5.3], [0.53, 9.29, 3.17], [5.19, 2.93, 9.38], [7.22, 8.2, 7.77], [1.16, 1.31, 3.78], [7.47, 3.52, 8.26], [8.59, 2.84, 10.3], [6.68, 5.87, 8.79], [1.83, 0.72, 1.48], [4.03, 7.53, 1.53], [6.72, 4.29, 0.2], [3.91, 6.17, 7.99], [3.59, 1.13, 3.33], [6.28, 6.76, 0.62], [9.11, 6.5, 8.06], [9.51, 4.26, 6.97], [6.44, 4.71, 4.34], [1.67, 8.29, 1.09], [0.14, 4.35, 9.26], [4.0, 3.73, 3.69], [0.32, 8.46, 7.47], [10.06, 9.81, 0.91]], "P": [[8.57, 9.69, 6.96], [6.57, 9.16, 3.19], [5.83, 1.97, 7.45], [0.54, 4.34, 5.29], [8.0, 6.42, 4.29], [5.76, 6.81, 7.06], [3.76, 4.36, 5.91], [9.43, 0.92, 3.85], [8.35, 0.72, 0.48], [2.96, 9.48, 2.46], [9.54, 2.53, 8.32], [7.51, 3.68, 6.04], [1.61, 1.0, 6.12], [4.36, 9.21, 5.84], [0.86, 6.36, 8.38], [0.91, 8.06, 5.07], [4.18, 6.13, 3.22], [1.26, 9.82, 9.71], [9.65, 4.14, 1.33], [2.33, 2.74, 2.58], [5.81, 2.58, 3.15], [4.3, 7.39, 9.81], [7.9, 7.55, 9.75], [9.97, 7.77, 1.8], [2.96, 3.75, 9.37], [4.84, 0.94, 0.07]]}}, "density": {"method": "The volume that VASP's r²SCAN gave after the learned potential's quench.", "known_error": "Against 31 measured amorphous metals it was 3% high on average, and its root-mean-square error in a change was 9%.", "g_per_cm3": 7.93}}